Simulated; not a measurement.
{"formula": "Ga3AlO6", "space_group": "R-3", "property": "band gap's change with temperature", "method": {"name": "the non-adiabatic theory of Allen, Heine and Cardona, with r²SCAN's electrons and harmonic phonons from displaced atoms in a supercell, and a learned potential's thermal expansion", "program": "VASP 6.6.1, with our DFT code for the Born charges, the electronic permittivity and the expansion's effect on the gap; UPET 0.3.1 for the learned potentials; phonopy 4.13.0 to test the phonons; and our own scripts for the force constants, the longest polar waves, Fröhlich's estimate and the expansion", "known_error": "In our tests on tetrahedral group IV, III–V and II–VI semiconductors, 12 slopes near 300 K were typically 12% off measurement, mostly too gentle, and 15 zero-point shifts 40% off (most against the values in Miglio et al., arXiv:2011.12765), mostly too large in size, but other crystals may err far more: in LiH the method missed nearly all of the gap's measured fall from 0 to 300 K."}, "notes": ["Each shift, and each change of the cell, is from the static crystal, whose atoms are at rest. A band edge's shift is positive upward in energy. The edges' wave vectors are the ground state's, and a real or warm crystal may order its valleys otherwise. Excitons, spin–orbit coupling and the phonons' anharmonicity are left out.", "The thermal expansion is by the quasi-harmonic approximation to first order, in the learned potential PET-OMAD, on a structure that the potential relaxed and DFT didn't. Its strains are put on the cell that is given, and DFT gives their effect on the gap.", "Such potentials' expansions are typically 10 to 20% off measurement, and sometimes far more, and they often err on which axis expands more.", "The phonons were calculated in one supercell, of 80 atoms and with one wave vector for its electrons, and interpolated to a mesh of 16×16×16, with a correction for longer polar waves.", "A broadening of the levels by 20 meV leaves the polar phonons' part of the slope unsure by about 20%, and usually too steep.", "Fröhlich's binding, αħω, is what the field of the polar phonons alone would give a carrier at its band edge, and is only for comparison. Its mass is the square of the mean of √m over directions and over the edge's bands, a polar phonon's energy from the edge.", "A band edge's k is in the reciprocal vectors of the cell that is given.", "The gap at 300 K is the ground state's gap plus the shift, so it has that gap's error.", "The remaining notes are on the crystal's structure and ground state.", "The gap in r²SCAN is typically 20 to 30% too narrow, by our tests."], "caution": "Some of these results are doubtful; see the notes after them.", "values": {"slope_at_300_K_meV_per_K": -0.86, "zero_point_shift_meV": -619, "shift_at_300_K_meV": -742, "change_from_0_to_300_K_meV": -123, "band_gap_at_300_K_in_r²SCAN_eV": 3.47, "by_vibrations_at_a_fixed_lattice": {"slope_at_300_K_meV_per_K": -0.59, "zero_point_shift_meV": -517, "shift_at_300_K_meV": -599}, "by_thermal_expansion": {"slope_at_300_K_meV_per_K": -0.26, "zero_point_shift_meV": -103, "shift_at_300_K_meV": -143}, "valence_edge_at_a_fixed_lattice": {"at": "a point near k = (0.15, 0.15, 0)", "slope_at_300_K_meV_per_K": 0.35, "zero_point_shift_meV": 331, "shift_at_300_K_meV": 380}, "conduction_edge_at_a_fixed_lattice": {"at": "Γ", "slope_at_300_K_meV_per_K": -0.24, "zero_point_shift_meV": -186, "shift_at_300_K_meV": -218}, "frohlich_coupling": {"hole": 3.8, "electron": 1.3}, "frohlich_binding_meV": {"hole": 325, "electron": 111}, "frohlich_mass_m_e": {"hole": 2.6, "electron": 0.3}, "mean_electronic_permittivity": 3.7, "mean_static_permittivity": 12.6, "mean_polar_phonon_meV": 85, "mean_phonon_meV": 52, "rms_displacement_along_one_axis_pm": {"O": {"0 K": 4.9, "300 K": 6.2}, "Al": {"0 K": 4.2, "300 K": 5.8}, "Ga": {"0 K": 3.5, "300 K": 5.7}}, "volume_change_in_a_learned_potential_percent": {"0 K": 0.93, "300 K": 1.3}, "axes_change_at_300_K_in_a_learned_potential_percent": {"a": 0.36, "c": 0.57}}, "measured": ["Measured on Al0.5Ga1.5O3 (alloy, monoclinic beta, C2/m): band gap 5.15 eV (film, XPS energy loss onset)."], "structure": {"cell": {"a": 4.929, "c": 26.675}, "sites": [["Ga", "6c", 0, 0, 0.0737], ["Ga", "6c", 0, 0, 0.1784], ["Ga", "6c", 0, 0, 0.3213], ["Al", "6c", 0, 0, 0.4258], ["O", "18f", 0.001, 0.2994, 0.3759], ["O", "18f", 0.0109, 0.6955, 0.1246]], "relaxed_in": "r²SCAN", "starting_structure": "an ordered model of a disordered alloy, made by putting other elements into a structure from the Materials Project or the Crystallography Open Database and relaxing it with the learned potential PET-OMat"}, "ground_state": {"method": "r²SCAN", "program": "our DFT code", "energy_above_hull_meV_per_atom": 21, "band_gap_eV": 4.21, "magnetic_order": "none"}, "notes_on_the_results": {"notes": ["A second learned potential, PET-MAD, gives its own expansion, likewise of a structure that it relaxed, which moves the gap by −97 meV at 0 K and −134 meV at 300 K, with a slope of −0.240 meV/K.", "Halving that mesh moves the shifts at 0 and 300 K by 25 and 24 meV, and the slope by 0.00 meV/K.", "The valence edge's shift was taken 0.07 Å⁻¹ from it, at the nearest point that the sums' meshes hold, which makes it less sure.", "In VASP's runs for the vibrations, the gap between the wave vectors of the ground state's edges is 4.20 eV before any shift."]}, "run_times": {"this_property": ["Our DFT code, r²SCAN single point (20 atoms, 50 k-points): 7 s on 4 vCPUs (AMD EPYC).", "Our DFT code, r²SCAN single point, 7 runs (20 atoms, 242 k-points): 6 to 8 s each on 16 vCPUs (AMD EPYC), summing to 50 s.", "Our DFT code, r²SCAN DFPT permittivity and Born charges with their ground state (20 atoms, 50 k-points, 50-point k-mesh for the density and further k-points of its own for the field's response): 14 s on 16 vCPUs (AMD EPYC).", "The learned potential PET-OMAD, relaxation, and quasi-harmonic phonons in supercells (20-atom unit cell): 3.2 min on 4 vCPUs (AMD EPYC).", "Our DFT code, r²SCAN single point with band energies, 11 runs (20 atoms, 50 k-points): from 7 s (bands at 1 k-point) to 13 s (bands at 34 k-points) on 4 vCPUs (AMD EPYC), summing to 1.8 min.", "The learned potential PET-MAD, relaxation, and quasi-harmonic phonons in supercells (20-atom unit cell): 4.1 min on 4 vCPUs (AMD EPYC)."]}}